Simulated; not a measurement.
{"formula": "NaPb2LaCl8", "space_group": "P2/m", "property": "effective masses", "method": {"name": "r²SCAN+rVV10 without spin–orbit coupling or phonons, as the bare bands' conductivity masses, averaged over each edge's carriers at 300 K", "program": "The DFT code and BoltzTraP2 26.3.1", "known_error": "Without spin–orbit coupling, masses in compounds of Tl, Pb, Bi, Po or At can be far off, and in our tests on two lead chalcogenides were about four times the measured ones or more."}, "notes": ["A carrier's mass is the harmonic mean over directions.", "The distance to the next band is the least at one k-point, among the states within 0.1 eV of the edge.", "Spin–orbit coupling on its heavy atoms can change the masses markedly.", "Coordinates of k are in the reciprocal axes of the conventional cell.", "The remaining notes are on the crystal's structure and ground state.", "Without spin–orbit coupling, the gap in r²SCAN+rVV10 of a halide of Tl or Pb is typically about 10% too narrow.", "With spin–orbit coupling a gap in r²SCAN+rVV10 is usually too narrow, so it needn't be nearer the real one than the gap without."], "values": {"electron_mass_mₑ": 1.4, "electron_masses_by_direction_mₑ": {"along b": 0.64, "at 8° from c": 2.0, "at 8° from the normal to the bc plane": 17}, "electron_density_of_states_mass_mₑ": 2.7, "effective_density_of_conduction_states_at_300_K_per_cm3": 1.1e+20, "conduction_bottom_at": "near k = (0.32, 0, −0.03)", "distance_to_the_next_conduction_band_eV": 0.07, "hole_mass_mₑ": 1.9, "hole_masses_by_direction_mₑ": {"at 17° from the normal to the ab plane": 0.98, "at 17° from a": 2.3, "along b": 7.2}, "hole_density_of_states_mass_mₑ": 2.4, "effective_density_of_valence_states_at_300_K_per_cm3": 9.3e+19, "valence_top_at": "zone-boundary point k = (0.5, 0, 0)", "distance_to_the_next_valence_band_eV": 0.12}, "structure": {"cell": {"a": 6.457, "b": 8.612, "c": 6.579, "beta": 90.08}, "sites": [["Na", "1a", 0, 0, 0], ["Pb", "2l", 0.5, 0.237, 0.5], ["La", "1b", 0, 0.5, 0], ["Cl", "2m", 0.2508, 0, 0.656], ["Cl", "2n", 0.2398, 0.5, 0.6465], ["Cl", "4o", 0.2412, 0.253, 0.1414]], "relaxed_in": "r²SCAN+rVV10", "starting_structure": "a calculated one from the Alexandria database"}, "ground_state": {"method": "r²SCAN+rVV10", "program": "dft", "energy_above_hull_meV_per_atom": 93, "magnetic_order": "none"}, "notes_on_the_results": {"notes": ["The conduction band comes within 0.02 eV of its bottom at the zone-boundary point k = (0.5, 0, 0) too."]}, "run_times": {"this_property": ["r²SCAN+rVV10 single point with band energies, 6 runs (12 atoms, 36 k-points): from 5 s (bands at 52 k-points) to 15 s (bands at 284 k-points) on 16 vCPUs, summing to 57 s.", "r²SCAN+rVV10 single point with band energies (12 atoms, 36 k-points, bands at 1 k-point): 13 s on 4 vCPUs (Intel Xeon).", "BoltzTraP2, band interpolation and Boltzmann transport (12 atoms, 11 bands, 781 irreducible k-points): 25 s on 4 vCPUs (AMD EPYC).", "Together these used 18 vCPU-minutes."]}}